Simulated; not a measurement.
{"material": "amorphous Si₁₈Se₇₄Te₈", "family": "infrared chalcogenide glasses", "design": {"base": "Se", "second": "Te", "second_percent": 8, "third": "Si", "third_percent": 18, "fourth": null, "fourth_percent": 0}, "nominal_atomic_percent": {"Se": 74.0, "Si": 18.0, "Te": 8.0}, "method": "One cell of this glass, which learned potentials quenched from the melt and DFT then relaxed. One cell's values scatter about the glass's. The melts were cooled under a load, which was chosen to bring six trial glasses near their measured densities. So fast a quench leaves more disorder than a real glass has, and the composition may really crystallise or unmix. VASP then calculated the cells in r²SCAN+rVV10 at one k-point, without spin. A cell counts as relaxed if no force is over 0.15 eV/Å. A learned potential proposes how the ions follow a strain or a field, and directions in which it slides are pinned. That can leave one cell's modulus a fifth too high. The moduli are Voigt's averages, an upper bound. Neighbours are counted within 0.4 Å of the sum of their covalent radii but not across four-membered rings, and their means are over the atoms. The mean bond length averages each kind of bond's median. The formation energy is from the elements' crystals and molecules, whose runs had their own cutoff and k-meshes, with no correction. The electrons' responses are plain r²SCAN's. The spectrum is of independent electrons on a finer mesh, with the empty bands raised by HSE06's shift. Tauc's line is fitted where α is 100,000 to 400,000 per cm. The index is at 1550 nm, from that spectrum alone. The index leaves out the defects' absorption, below the Tauc gap or under 0.25 eV in r²SCAN. A nearly gapless cell's index can be a fifth from the others'.", "check_against_measurements": {"summary": "Against measurements on chalcogenide films and glasses, this method's mean error, and its root-mean-square error in a change, were: density 3% low and 4% (32 cases, and 1 with no value); Young's modulus 14% low and 20% (32 cases); index 7% high and 11% (18 cases); dielectric constant κ 4% high and 24% (8 cases, and 2 with no value); Tauc gap 22% low and 29% (27 cases). Over amorphous materials of all sorts, they were 1% high and 2% for 50 bond lengths, and 1% high and 13% for 53 coordination numbers. Between like materials the Tauc gap did no better than predicting no change. There were too few cases to judge dielectric constant κ. No formation energy or thermal conductivity was compared.", "properties": {"density": {"bar": "met", "least_change_taken_as_resolved": "10%"}, "Young's modulus": {"bar": "missed, with an error in a change of 20%, against a bar of 13% and 44% for predicting no change", "least_change_taken_as_resolved": "22%"}, "refractive index": {"bar": "missed, with an error in a change of 11%, against a bar of 3.5% and 22% for predicting no change", "least_change_taken_as_resolved": "13%"}, "mean bond length": {"bar": "missed, with an error in a change of 2.7% among films, against a bar of 2% and 22% for predicting no change", "least_change_taken_as_resolved": "4%"}, "mean coordination number": {"bar": "missed, with an error in a change of 13% (15% among films), against a bar of 10% and 69% for predicting no change", "least_change_taken_as_resolved": "17%"}}, "failed": {"Tauc gap, between like materials": "an error in a change of 29%, against a bar of 9% and 24% for predicting no change"}}, "atoms_in_the_cell": {"Se": 74, "Si": 18, "Te": 8}, "density_g_per_cm3": 3.98, "youngs_modulus_gpa": 14.918, "mean_coordination": 2.4, "mean_bond_length_angstrom": 2.355, "formation_energy_ev_per_atom": -0.17, "refractive_index": 2.546, "tauc_gap_ev": 1.671, "bulk_modulus_gpa": 11.372, "shear_modulus_gpa": 5.821, "hse06_gap_between_levels_at_gamma_ev": 0.562, "failures": ["It gave no response to a field. Its ε∞ was very uneven or far too large, as a level in the gap can make it, and is left out."], "structure_from_the_learned_potential": {"cubic_cell_side_angstrom": 14.504, "positions_angstrom": {"Se": [[11.912, 13.583, 0.551], [5.91, 0.189, 1.654], [7.925, 4.682, 6.977], [7.051, 1.814, 9.374], [11.683, 2.795, 14.407], [11.837, 6.046, 6.189], [8.599, 8.146, 12.287], [1.194, 5.345, 2.827], [4.281, 13.428, 4.934], [5.142, 2.109, 0.537], [13.67, 13.182, 4.841], [12.273, 12.277, 8.217], [4.195, 4.384, 10.958], [6.722, 5.389, 3.917], [14.47, 0.529, 8.104], [9.752, 5.968, 9.886], [4.541, 12.868, 1.027], [2.697, 3.079, 12.171], [3.749, 4.55, 5.916], [5.382, 2.267, 5.708], [5.539, 7.91, 6.376], [4.912, 8.027, 10.692], [13.706, 8.802, 7.783], [10.547, 5.706, 4.239], [6.917, 6.768, 0.833], [3.874, 7.362, 3.245], [5.202, 0.016, 12.208], [8.956, 8.227, 7.378], [12.822, 3.94, 6.591], [10.524, 2.859, 9.151], [0.405, 8.208, 4.483], [13.338, 10.855, 2.257], [0.568, 4.268, 6.161], [6.352, 0.018, 5.531], [11.432, 9.885, 5.237], [0.429, 1.519, 0.062], [1.767, 13.261, 11.003], [4.767, 12.813, 8.871], [6.286, 6.45, 9.611], [11.93, 8.584, 14.003], [0.029, 5.303, 13.962], [2.688, 0.579, 5.085], [11.568, 1.419, 3.319], [10.531, 0.491, 8.979], [3.344, 8.703, 6.746], [8.833, 1.566, 6.015], [14.107, 9.384, 10.085], [1.202, 2.366, 10.531], [14.238, 11.306, 13.048], [1.532, 11.943, 7.443], [6.726, 10.079, 3.057], [13.655, 3.491, 10.831], [7.729, 12.049, 13.999], [1.391, 5.384, 8.159], [4.495, 11.077, 12.29], [7.973, 12.671, 10.157], [13.772, 3.9, 2.804], [2.076, 4.675, 0.757], [2.314, 1.481, 2.951], [9.075, 0.629, 12.428], [10.549, 8.49, 1.403], [2.518, 10.768, 3.491], [12.894, 0.037, 11.84], [10.063, 9.774, 8.775], [7.965, 11.972, 3.584], [8.084, 11.587, 5.921], [1.893, 9.35, 10.159], [7.098, 8.698, 14.044], [8.34, 8.458, 3.777], [7.706, 4.383, 12.557], [10.707, 11.453, 12.117], [8.009, 2.961, 2.856], [3.73, 0.365, 8.404], [1.114, 8.701, 0.675]], "Si": [[8.601, 0.364, 10.195], [11.907, 10.166, 7.452], [1.752, 13.793, 8.78], [9.185, 9.602, 5.581], [7.92, 6.221, 11.234], [4.881, 6.192, 4.983], [5.582, 12.685, 13.509], [8.595, 2.752, 7.948], [12.388, 12.663, 13.021], [14.099, 13.034, 7.036], [4.022, 12.924, 11.046], [13.793, 3.458, 0.502], [13.698, 9.857, 0.237], [7.376, 3.334, 5.104], [12.834, 0.87, 13.964], [8.902, 12.871, 12.229], [2.635, 8.746, 4.58], [0.688, 9.641, 2.719]], "Te": [[11.928, 6.38, 2.22], [11.504, 0.024, 5.45], [13.787, 5.809, 9.684], [5.584, 5.372, 13.585], [11.494, 5.625, 11.741], [4.085, 3.309, 2.559], [2.626, 6.78, 10.801], [9.248, 0.809, 2.442]]}}, "structure_relaxed_by_dft": {"cubic_cell_side_angstrom": 14.542, "positions_angstrom": {"Se": [[11.926, 13.562, 0.501], [6.016, 0.147, 1.854], [7.816, 4.632, 6.816], [7.037, 1.86, 9.352], [11.764, 2.735, 14.338], [11.789, 6.136, 6.273], [8.635, 8.14, 12.21], [1.187, 5.365, 2.765], [4.32, 13.31, 4.975], [5.254, 2.166, 0.938], [13.835, 13.093, 4.932], [12.317, 12.293, 8.257], [4.044, 4.406, 10.673], [6.513, 5.217, 3.65], [14.472, 0.553, 8.198], [9.695, 5.971, 9.83], [4.633, 12.923, 1.117], [2.694, 3.199, 12.096], [3.648, 4.494, 5.764], [5.456, 2.1, 5.275], [5.521, 7.817, 6.265], [4.906, 8.077, 10.789], [13.869, 8.91, 7.798], [10.517, 5.735, 4.326], [7.011, 6.895, 0.801], [3.777, 7.367, 3.161], [5.219, 0.179, 12.396], [8.857, 8.4, 7.458], [12.77, 4.019, 6.655], [10.497, 2.891, 9.091], [0.343, 8.218, 4.509], [13.318, 10.901, 2.262], [0.447, 4.262, 6.065], [6.335, 14.452, 5.646], [11.492, 9.845, 5.273], [0.448, 1.382, 0.211], [1.82, 13.424, 11.151], [4.829, 13.086, 8.986], [6.266, 6.541, 9.63], [11.844, 8.61, 14.107], [0.133, 5.093, 13.89], [2.648, 0.394, 5.266], [11.776, 1.273, 3.323], [10.516, 0.512, 8.938], [3.319, 8.565, 6.698], [8.869, 1.484, 5.998], [14.294, 9.534, 10.094], [0.919, 2.391, 10.9], [14.246, 11.245, 13.084], [1.614, 12.036, 7.635], [6.801, 10.08, 3.042], [13.324, 3.908, 10.959], [7.813, 12.214, 14.078], [1.422, 5.217, 8.107], [4.603, 11.25, 12.326], [7.95, 12.76, 10.213], [13.817, 3.892, 2.778], [2.086, 4.767, 0.672], [2.33, 1.318, 3.168], [9.157, 0.693, 12.401], [10.464, 8.552, 1.493], [2.462, 10.777, 3.472], [13.012, 14.507, 11.855], [10.185, 9.771, 8.857], [8.123, 11.959, 3.427], [8.202, 11.718, 5.786], [2.029, 9.269, 10.058], [7.162, 8.765, 13.964], [8.362, 8.438, 3.843], [7.657, 4.384, 12.59], [10.709, 11.487, 12.095], [8.416, 3.067, 2.795], [3.691, 0.553, 8.506], [0.994, 8.642, 0.713]], "Si": [[8.602, 0.409, 10.19], [11.98, 10.173, 7.478], [1.767, 13.938, 8.914], [9.224, 9.666, 5.614], [7.894, 6.198, 11.232], [4.823, 6.159, 4.847], [5.649, 12.835, 13.613], [8.575, 2.751, 7.873], [12.418, 12.639, 13.016], [14.194, 13.064, 7.155], [4.081, 13.144, 11.16], [13.841, 3.329, 0.527], [13.645, 9.844, 0.26], [7.552, 3.231, 4.965], [12.925, 0.787, 13.981], [8.951, 12.968, 12.254], [2.573, 8.744, 4.548], [0.603, 9.656, 2.734]], "Te": [[11.853, 6.456, 2.283], [11.639, 14.388, 5.446], [14.007, 5.943, 9.511], [5.637, 5.388, 13.817], [11.489, 5.817, 11.694], [4.06, 3.31, 3.01], [2.638, 6.791, 10.998], [9.435, 0.802, 2.427]]}}, "run_times": ["melt and quench on a learned NEP in LAMMPS, and an anneal on PET-MAD-S 1.6, 6 runs (100 atoms): 698 to 1,073 s each on 4 vCPUs (AMD EPYC, Intel Xeon).", "r²SCAN+rVV10 relaxation in VASP, 6 runs (100 atoms): 556 to 1,237 s each on 16 vCPUs (AMD EPYC, Intel Xeon).", "r²SCAN response to a field in VASP, 4 runs (100 atoms): 1,587 to 3,785 s each on 16 vCPUs (AMD EPYC, Intel Xeon).", "r²SCAN+rVV10 force constants in VASP, 4 runs (100 atoms): 481 to 715 s each on 16 vCPUs (AMD EPYC, Intel Xeon).", "r²SCAN+rVV10 elastic constants in VASP, 6 runs (100 atoms): 933 to 2,047 s each on 16 vCPUs (AMD EPYC).", "HSE06 levels in VASP, 4 runs (100 atoms): 163 to 224 s each on 16 vCPUs (AMD EPYC).", "r²SCAN optical spectrum in VASP, 4 runs (100 atoms): 548 to 1,176 s each on 16 vCPUs (AMD EPYC)."]}